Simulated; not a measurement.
{"formula": "BaSbO(BO3)", "space_group": "Pnma", "property": "point defect", "of": {"defect": "interstitial O"}, "method": {"name": "r²SCAN supercell at one k-point, searched from several starting structures in PBEsol, corrected for its size, and set against HSE06's band edges", "program": "VASP 6.6.1, with our DFT code for the band edges and the permittivity, and pydefect 0.10.1 for the correction"}, "notes": ["Only its likeliest places were calculated, so a lower one may have been missed. Only the nearest neighbours are listed, so longer bonds may be left out. HSE06 often makes so wide a gap too narrow, by a few tenths of an eV or, in the widest, by over 2 eV, so levels may lie further from one edge or both than is given, and one just inside the true gap may be missed. The edges' error also passes into the formation energies of charged states, and of those with a shallow or localised carrier.", "The remaining notes are on the crystal's structure and ground state.", "The gap in r²SCAN is typically 20 to 30% too narrow, by our tests."], "values": {"host_band_gap_eV": 4.83, "stable_charges": [0, -2], "further_charges_may_be_stable": true, "transition_levels": [{"charges": "0/-2", "above_valence_band_eV": 2.56, "below_conduction_band_eV": 2.28}], "formation_energy_with_fermi_level_at_valence_band_top_eV": {"0": 1.44, "-2": 6.55}, "formation_energy_with_fermi_level_in_mid_gap_eV": 1.44, "growth_for_these_energies": {"favours_the_defect": "most", "chemical_potentials_from_elements_at_0_K_eV": {"O": -2.31}, "in_equilibrium_with": ["solid BaB₂O₄ from our own calculations", "solid BaSb₂O₆ from the Materials Project"]}, "opposite_growth": {"chemical_potentials_from_elements_at_0_K_eV": {"O": -2.52}, "in_equilibrium_with": ["elemental Sb", "solid BaB₂O₄ from our own calculations", "solid Ba₃(BO₃)₂ from our own calculations"], "adds_to_formation_energy_eV": 0.21}}, "structure": {"cell": {"a": 8.662, "b": 5.076, "c": 9.824}, "sites": [["Ba", "4c", 0.0063, 0.25, 0.1883], ["Sb", "4c", 0.1964, 0.25, 0.5523], ["B", "4c", 0.298, 0.25, 0.9511], ["O", "4c", 0.3036, 0.25, 0.0908], ["O", "4c", 0.4132, 0.25, 0.5802], ["O", "8d", 0.2061, 0.5101, 0.3856]], "relaxed_in": "r²SCAN", "starting_structure": "a guess, made by putting other elements into another crystal's structure, and relaxing or resizing it with learned potentials"}, "ground_state": {"method": "r²SCAN", "program": "our DFT code", "energy_above_hull_meV_per_atom": 0, "magnetic_order": "none"}, "notes_on_the_results": {"notes": ["Charges from 0 to −2 were calculated, in a supercell of 56 atoms whose images lie 10.0 Å apart. There, at one mean-value k-point, away from Γ, VASP relaxed nine defect structures with PBEsol, and then, with r²SCAN, the best at each charge that the defect held. A relaxation stops, often at its first step in the second functional, once it is predicted to gain under 4 meV more in the first or 8 meV in the second, and that gain is counted. One that runs out of steps may have up to 50 meV left. The size correction (after Kumagai and Oba) uses a static permittivity of 7 to over 200 by axis.", "Aligned by the mean electrostatic potential, HSE06's valence-band top lies 0.50 eV below r²SCAN's, and its conduction-band bottom 0.27 eV above r²SCAN's, whose gap is 4.06 eV with the supercell's settings. These values leave out spin–orbit coupling, which narrows the ground state's gap by 0.02 eV. Unless it is said below, a deep level stays put while those edges move, so its depth changes by that edge's shift.", "The level (0/−2) takes more than one electron at once (negative U), and there the charge −1 lies 0.29 eV higher with its hole self-trapped (and its self-interaction taken out).", "At a charge of −2, it has 1 Sb at 1.89 Å and 2 Ba at 2.58 Å. At a charge of 0, it has 1 Sb at 1.84 Å.", "From its element at 0 K, whatever else that would form, it costs 2.31 eV less.", "The following capture's numbers are only for information, and aren't settled, since one of its two states is never stable. At a charge of −1 the defect can capture an electron from the conduction-band bottom, which frees 2.57 eV. The atoms then move, by 4.2 amu^½ Å in mass-weighted distance, and give 1.50 eV to phonons, so the emission peaks at 1.07 eV. Of that relaxation, 0.59 eV is the correction for the cell's size, mostly for the ions' polarisation beyond it. The motion and its forces are only those within the cell. By the forces that set off that motion, the phonons' mean energy is 49 meV, and so the Huang–Rhys factor is 30. That makes the band 0.64 eV wide at half its height in the cold, and 0.74 eV at 300 K. The two states' parabolas cross 0.19 eV up, which is the classical barrier to capture without light. Any error in HSE06's gap passes into these energies. This capture is at the level (−1/−2), 2.26 eV above the valence-band top and 2.57 eV below the conduction-band bottom. That isn't among the levels above, since the state at a charge of −1 misses being stable by 0.29 eV where it comes nearest. In that state the hole traps itself. 31% of its orbital is on one Sb, with 47% in all on three O nearby. The Sb's 4 bonds to O, of 1.89 to 2.33 Å, change by between −0.11 and +0.24 Å. The Sb moves 0.22 Å relative to those neighbours.", "No run was made at a positive charge, since the search stops where PBEsol shows no level of the defect's own for more holes, so such a state isn't ruled out.", "With the Fermi level at the valence-band top, the formation energy is 4.29 eV at a charge of −1. By these runs that charge is never stable.", "O₂ is taken as no richer than at 1000 K and 1 bar, and all else is at 0 K. With the Fermi level less than 1.56 eV below the conduction-band bottom its energy is below zero, so it would form until it had pushed the Fermi level back."], "on_the_method": {"known_error": "This sort of defect wasn't checked systematically, but donors' levels deeper than 0.1 eV were 0.4 eV from measured ones on average, and anion vacancies' 0.6 eV; formation energies were 0.5 eV off for Schottky and Frenkel pairs, nearly all in halides, and a like calculation of neutral oxygen vacancies was 0.8 eV off."}}, "run_times": {"this_property": ["Our DFT code, r²SCAN single point (28 atoms, 24 k-points): 21 s on 4 vCPUs (Intel Xeon).", "Our DFT code, HSE06 single point with band energies (28 atoms, 18 k-points, bands at 3 k-points): 99 s on 16 vCPUs (Intel Xeon).", "Our DFT code, r²SCAN single point with band energies (28 atoms, 54 k-points, bands at 4 k-points): 33 s on 4 vCPUs (Intel Xeon).", "Our DFT code, r²SCAN DFPT Γ-point phonons, permittivity and Born charges with their ground state (28 atoms, 24 k-points, further k-points of its own for the field's response): 96 s on 16 vCPUs (Intel Xeon).", "pydefect, finite-size charge corrections, 11 runs: 3 to 18 s each on 4 vCPUs (AMD EPYC), summing to 85 s.", "Its runs, timed or not, include those on the perfect crystal, and any on an element, but not those behind its hull of competing phases."]}}